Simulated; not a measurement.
{"material": "amorphous SiO₂/largely crystalline HfO₂ with an oxide layer of 75% Tb and 25% Pr", "family": "dipole layers between amorphous silica and largely crystalline hafnia", "design": {"dopant": "Pr", "codopant": "Tb", "share": 75}, "added_cations_1e14_per_cm2": {"Pr": 1.81, "Tb": 5.44}, "method": "Learned potentials made this structure. NEP89 quenched the two films, and PET-MAD relaxed them, and then, with every mass set to 25 u, melted the middle of the stack at 5000 K, held it at 3200 K for 4.5 ps, cooled it to 1400 K in 9 ps and then to 100 K, and relaxed it. r²SCAN in our DFT code at 500 eV (PAW, Γ point, dipole correction) then relaxed it for up to 12 steps, towards 0.12 eV/Å. Atoms tagged 0 stayed where the potentials put them, and those tagged 2 moved as one body. The undoped stacks' and crystalline oxides' values were calculated beforehand in our DFT code, with the same PAW files. A threshold shift is the vacuum step of a blank, which is the same stack with a layer of HfO₂, less this stack's. The learned potential is poor for open 4f shells, so it melted La in place of Pr, and only the DFT relaxation tells the two apart. There Pr is trivalent, with its 4f electrons held in the core, so their levels are left out of the gap. The learned potential is poor for open 4f shells, so it melted Y in place of Tb, and only the DFT relaxation tells the two apart. There Tb is trivalent, with its 4f electrons held in the core, so their levels are left out of the gap.", "check_against_measurements": "This method missed its check: for six elements, differences between mean shifts were 0.32 V off, where 0.25 was allowed and predicting no change gives 0.44. That supports a large change's direction, and not its size. The other quantities are unchecked. No measured shift was compared for Pr. No measured shift was compared for Tb.", "limits": "There is no silicon channel, gate metal or fixed charge, and the layer was put at the interface by hand. The potentials have no explicit long-range electrostatics. PET-MAD's energies favour large dipoles more than r²SCAN's do, so it probably exaggerates differences between layers. The slab's free faces can set its gap. The melt's height is fixed by an assumed volume for each oxide, which the added thickness mostly repeats.", "note": "This is one small glass. Its step scatters from glass to glass by 0.6 to 1.2 V, depending on the layer, so only the mean of many is a prediction. A state's shares are as our DFT code divides it among the atoms, and another division would give other shares.", "caution": "Some of these results are doubtful; see the notes after them.", "zero_of_the_shifts": "The blank only adds HfO₂ to HfO₂, which should shift nothing, yet its vacuum step lies 0.26 ± 0.05 V from that of the stack with no layer, for an unknown cause. So the zero of these shifts is unsure by about that much, and those from the blank were mostly more negative than the measured ones.", "threshold_shift_of_all_cells_V": {"mean": -0.464, "standard_error": 0.074, "cells": 128, "mean_from_the_stack_with_no_layer": -0.199}, "r2SCAN": {"vacuum_step_hafnia_less_silica_eV": -0.513, "slab_gap_eV": 4.205, "highest_filled_state_shares": {"Si": 0.0, "O": 0.94, "Hf": 0.06, "Tb": 0.0, "Pr": 0.0}, "lowest_empty_state_shares": {"Si": 0.04, "O": 0.52, "Hf": 0.32, "Tb": 0.08, "Pr": 0.03}, "threshold_shift_V": -0.754, "largest_force_left_eV_per_angstrom": 0.058, "dopants": {"Pr": {"effective_coordination_number": 4.78, "oxygen_bond_angstrom": 2.36, "share_of_its_oxygens_on_Si": 0.27, "share_of_its_oxygens_on_Hf": 0.64}, "Tb": {"effective_coordination_number": 5.66, "oxygen_bond_angstrom": 2.295, "share_of_its_oxygens_on_Si": 0.6, "share_of_its_oxygens_on_Hf": 0.43}}, "Si_O_Si_bridges": 41, "oxygens_on_one_Si": 14, "O_O_bonds": 0}, "structure_from_the_learned_potentials": {"cell_angstrom": [10.5, 10.5, 29.0], "elements": "Si O Si O O O O O O Si O O Si O O O Si O O O Si O O O Si O O O O O Si O Si Si Si Si Si Si O O O O O Si Si O O O Si O O Si O Si Si O O Si O Si O O O O Si O O O O O Si O O O O Hf O O O O Hf O O Hf O Hf Hf O O O O O Hf O Hf O Hf O Hf Hf Hf O Hf O Hf O Hf O Hf O O Hf O O Hf O Hf O O O O O O Hf Hf Hf Hf O O O O Hf O O O O O O O O O Hf O O O O Tb O Tb O Tb O Pr O Pr O Tb O O O O O Tb Tb", "tags": "11010110011110111000000011111010111100011100100100101001100110111001000112222112122212121111211211121212221122211211221112111221122222221111221211111111111111111111", "positions_angstrom": [[9.973, 3.948, 12.676], [9.059, 2.59, 12.4], [9.562, 9.841, 6.406], [0.294, 7.437, 11.9], [8.583, 8.67, 5.798], [1.036, 3.756, 12.312], [1.823, 1.384, 11.99], [3.155, 3.699, 7.961], [9.185, 4.072, 5.701], [4.494, 4.37, 10.766], [4.342, 8.419, 9.799], [0.313, 9.905, 10.927], [8.018, 7.78, 9.519], [2.905, 9.26, 7.693], [1.806, 8.041, 9.844], [5.5, 3.562, 9.712], [3.004, 9.079, 9.26], [1.441, 1.63, 7.396], [7.373, 2.01, 5.88], [2.531, 6.176, 7.411], [7.741, 3.559, 6.332], [5.068, 5.57, 7.69], [2.299, 7.861, 5.47], [6.284, 1.317, 8.152], [1.81, 10.381, 11.385], [1.404, 2.936, 9.749], [7.745, 6.221, 9.962], [6.569, 1.926, 12.746], [7.914, 9.078, 13.471], [8.574, 0.166, 7.422], [7.137, 8.237, 12.348], [7.752, 3.458, 7.988], [3.512, 8.728, 15.011], [6.716, 2.659, 8.998], [7.548, 2.634, 11.723], [8.532, 9.436, 14.981], [7.122, 0.737, 6.895], [2.515, 6.272, 5.793], [0.587, 4.054, 7.416], [7.556, 6.117, 16.006], [8.796, 0.51, 15.012], [3.579, 5.422, 9.854], [2.121, 0.061, 5.492], [1.067, 1.28, 5.828], [8.005, 5.565, 11.414], [4.037, 5.784, 5.316], [10.129, 0.573, 5.493], [2.713, 10.496, 10.021], [3.575, 5.255, 8.245], [0.416, 9.106, 6.917], [7.141, 4.223, 11.643], [7.108, 8.424, 6.496], [9.522, 5.077, 11.611], [5.492, 5.781, 6.13], [1.964, 9.177, 6.367], [9.626, 8.007, 9.481], [5.566, 8.108, 12.654], [1.657, 3.068, 8.133], [7.347, 8.009, 8.056], [1.903, 2.842, 11.29], [7.468, 8.651, 10.802], [6.373, 9.893, 6.337], [4.769, 5.407, 11.986], [3.497, 3.228, 11.402], [0.316, 8.298, 10.555], [0.985, 2.749, 5.118], [1.237, 5.369, 5.245], [7.603, 2.087, 10.221], [6.233, 7.219, 5.864], [6.572, 4.59, 5.804], [0.334, 4.105, 5.816], [7.58, 6.631, 12.581], [7.45, 9.075, 16.17], [2.468, 8.067, 22.061], [0.705, 3.133, 23.876], [4.217, 6.953, 22.348], [5.962, 5.546, 21.862], [0.453, 9.567, 19.27], [5.874, 3.692, 18.211], [7.721, 0.326, 23.813], [6.129, 0.006, 19.758], [4.213, 3.137, 23.874], [0.711, 0.324, 23.819], [4.21, 1.702, 22.35], [7.769, 6.714, 20.165], [0.717, 6.95, 22.354], [9.517, 5.571, 19.808], [7.708, 3.136, 23.872], [4.255, 0.79, 20.103], [4.319, 5.484, 15.968], [0.726, 6.679, 20.214], [0.574, 4.173, 19.715], [9.459, 4.286, 23.449], [0.301, 3.868, 16.787], [5.839, 5.076, 19.811], [2.455, 0.29, 21.864], [9.491, 0.267, 19.77], [7.917, 4.176, 19.672], [7.614, 2.608, 18.428], [2.459, 4.285, 23.45], [4.189, 7.557, 18.198], [5.96, 2.818, 22.054], [2.373, 4.755, 16.262], [4.209, 5.577, 23.816], [0.707, 1.7, 22.347], [4.223, 8.385, 23.876], [9.489, 5.201, 16.061], [0.773, 1.489, 20.239], [5.962, 4.287, 23.444], [7.716, 8.386, 23.874], [5.967, 8.07, 22.053], [6.148, 4.743, 16.523], [1.999, 8.86, 15.568], [9.46, 5.546, 21.869], [2.442, 5.216, 19.718], [5.88, 6.255, 18.109], [9.47, 9.538, 23.445], [9.47, 8.068, 22.061], [2.544, 3.878, 18.068], [7.66, 1.451, 20.254], [8.037, 9.478, 19.365], [0.721, 8.383, 23.882], [4.126, 4.221, 20.191], [2.371, 0.139, 19.625], [0.872, 2.664, 18.346], [7.712, 1.702, 22.343], [5.97, 9.535, 23.444], [9.503, 6.382, 17.877], [2.486, 6.397, 17.94], [5.964, 0.293, 21.862], [7.708, 5.578, 23.821], [7.716, 6.953, 22.349], [4.213, 0.326, 23.818], [2.458, 2.814, 22.064], [9.465, 0.293, 21.858], [2.453, 5.542, 21.866], [2.898, 8.994, 18.604], [6.373, 1.041, 18.1], [4.21, 6.747, 20.112], [5.645, 8.982, 18.506], [0.711, 5.575, 23.826], [2.468, 9.535, 23.45], [2.812, 3.371, 14.988], [9.459, 2.82, 22.056], [2.089, 1.157, 17.996], [9.477, 1.693, 18.283], [7.816, 2.361, 14.667], [6.123, 4.168, 14.562], [3.681, 7.551, 11.601], [4.152, 10.182, 14.676], [7.567, 7.715, 18.027], [9.812, 8.473, 15.252], [0.859, 8.125, 17.539], [3.386, 7.428, 13.947], [4.348, 2.091, 13.98], [8.054, 3.596, 16.624], [5.642, 10.268, 16.433], [9.511, 4.294, 14.186], [2.383, 9.279, 12.407], [4.513, 8.216, 16.213], [5.947, 1.641, 15.469], [0.832, 6.088, 15.502], [5.409, 6.145, 13.982], [0.923, 7.783, 13.944]]}, "structure_after_r2SCAN": {"cell_angstrom": [10.5, 10.5, 29.0], "elements": "Si O Si O O O O O O Si O O Si O O O Si O O O Si O O O Si O O O O O Si O Si Si Si Si Si Si O O O O O Si Si O O O Si O O Si O Si Si O O Si O Si O O O O Si O O O O O Si O O O O Hf O O O O Hf O O Hf O Hf Hf O O O O O Hf O Hf O Hf O Hf Hf Hf O Hf O Hf O Hf O Hf O O Hf O O Hf O Hf O O O O O O Hf Hf Hf Hf O O O O Hf O O O O O O O O O Hf O O O O Tb O Tb O Tb O Pr O Pr O Tb O O O O O Tb Tb", "tags": "11010110011110111000000011111010111100011100100100101001100110111001000112222112122212121111211211121212221122211211221112111221122222221111221211111111111111111111", "positions_angstrom": [[10.158, 3.904, 12.53], [9.261, 2.523, 12.28], [9.562, 9.841, 6.406], [0.429, 7.291, 11.869], [8.583, 8.67, 5.798], [1.228, 3.732, 12.225], [1.87, 1.286, 11.979], [3.155, 3.699, 7.961], [9.185, 4.072, 5.701], [4.55, 4.277, 10.723], [4.421, 8.348, 9.725], [0.39, 9.774, 10.942], [8.091, 7.709, 9.475], [2.905, 9.26, 7.693], [1.882, 7.96, 9.799], [5.57, 3.523, 9.679], [3.063, 9.013, 9.248], [1.441, 1.63, 7.396], [7.373, 2.01, 5.88], [2.531, 6.176, 7.411], [7.741, 3.559, 6.332], [5.068, 5.57, 7.69], [2.299, 7.861, 5.47], [6.284, 1.317, 8.152], [1.878, 10.268, 11.398], [1.442, 2.858, 9.736], [7.804, 6.138, 9.87], [6.806, 1.752, 12.646], [8.18, 8.892, 13.401], [8.574, 0.166, 7.422], [7.313, 8.107, 12.314], [7.752, 3.458, 7.988], [3.785, 8.533, 14.964], [6.768, 2.624, 8.991], [7.734, 2.535, 11.636], [8.813, 9.213, 14.913], [7.122, 0.737, 6.895], [2.515, 6.272, 5.793], [0.587, 4.054, 7.416], [8.114, 5.851, 15.996], [9.175, 0.268, 14.906], [3.614, 5.368, 9.863], [2.121, 0.061, 5.492], [1.067, 1.28, 5.828], [8.132, 5.452, 11.295], [4.037, 5.784, 5.316], [10.129, 0.573, 5.493], [2.784, 10.412, 10.041], [3.575, 5.255, 8.245], [0.416, 9.106, 6.917], [7.288, 4.108, 11.562], [7.108, 8.424, 6.496], [9.66, 4.968, 11.419], [5.492, 5.781, 6.13], [1.964, 9.177, 6.367], [9.707, 7.902, 9.452], [5.748, 7.982, 12.636], [1.657, 3.068, 8.133], [7.347, 8.009, 8.056], [2.019, 2.722, 11.249], [7.573, 8.561, 10.77], [6.373, 9.893, 6.337], [4.891, 5.275, 11.939], [3.616, 3.069, 11.309], [0.404, 8.172, 10.54], [0.985, 2.749, 5.118], [1.237, 5.369, 5.245], [7.728, 2.007, 10.13], [6.233, 7.219, 5.864], [6.572, 4.59, 5.804], [0.334, 4.105, 5.816], [7.736, 6.49, 12.488], [7.685, 8.866, 16.041], [3.087, 7.7, 21.936], [1.324, 2.767, 23.751], [4.836, 6.586, 22.222], [6.582, 5.18, 21.736], [1.065, 9.255, 19.231], [6.467, 3.384, 18.091], [8.34, -0.04, 23.687], [6.746, -0.332, 19.634], [4.832, 2.771, 23.749], [1.33, -0.042, 23.693], [4.83, 1.336, 22.224], [8.375, 6.385, 20.047], [1.336, 6.584, 22.229], [10.098, 5.231, 19.695], [8.328, 2.769, 23.746], [4.871, 0.452, 19.987], [4.827, 5.319, 15.992], [1.331, 6.332, 20.083], [1.157, 3.829, 19.559], [10.078, 3.919, 23.324], [0.864, 3.556, 16.632], [6.425, 4.744, 19.693], [3.074, -0.077, 21.739], [10.098, -0.031, 19.646], [8.524, 3.838, 19.542], [8.201, 2.287, 18.294], [3.078, 3.918, 23.324], [4.747, 7.192, 18.051], [6.58, 2.451, 21.929], [2.848, 4.527, 16.159], [4.828, 5.21, 23.69], [1.326, 1.333, 22.222], [4.842, 8.019, 23.75], [10.003, 4.914, 15.994], [1.389, 1.178, 20.095], [6.581, 3.92, 23.318], [8.336, 8.019, 23.748], [6.586, 7.703, 21.927], [6.684, 4.488, 16.425], [2.295, 8.664, 15.572], [10.079, 5.179, 21.743], [3.032, 4.851, 19.602], [6.464, 5.955, 18.02], [10.089, 9.172, 23.32], [10.089, 7.701, 21.935], [3.124, 3.55, 17.9], [8.274, 1.124, 20.126], [8.653, 9.186, 19.174], [1.341, 8.016, 23.756], [4.723, 3.863, 20.048], [2.981, -0.185, 19.502], [1.468, 2.327, 18.189], [8.331, 1.335, 22.218], [6.589, 9.168, 23.319], [10.09, 6.079, 17.791], [3.013, 6.066, 17.849], [6.583, -0.074, 21.736], [8.327, 5.212, 23.696], [8.336, 6.586, 22.223], [4.832, -0.04, 23.692], [3.077, 2.447, 21.939], [10.084, -0.074, 21.732], [3.072, 5.175, 21.74], [3.485, 8.651, 18.509], [6.938, 0.739, 17.995], [4.789, 6.384, 19.979], [6.18, 8.644, 18.42], [1.33, 5.208, 23.701], [3.087, 9.169, 23.324], [3.352, 3.326, 14.743], [10.078, 2.454, 21.93], [2.735, 0.839, 17.862], [10.072, 1.373, 18.134], [8.185, 2.123, 14.544], [6.569, 4.0, 14.464], [3.853, 7.441, 11.571], [4.404, 9.99, 14.597], [8.131, 7.433, 17.847], [10.052, 8.212, 15.25], [1.407, 7.744, 17.574], [3.593, 7.251, 13.894], [4.704, 1.757, 13.86], [8.578, 3.286, 16.48], [5.91, 10.067, 16.419], [9.811, 4.24, 14.054], [2.503, 9.168, 12.398], [4.861, 7.992, 16.081], [6.312, 1.416, 15.375], [1.288, 5.864, 15.443], [5.635, 5.917, 13.933], [1.162, 7.594, 13.931]]}, "notes_on_the_results": {"known_limit": "Where our DFT code holds a lanthanide's 4f shell in the core, it uses pslibrary's PAW files with an added f projector. That projector was set by agreement with VASP, so a repeat in VASP isn't wholly independent. "}, "run_times": ["melt and quench of 2 cells with the learned potential PET-MAD, 64 runs (164 atoms): 2,642 to 5,636 s each on 4 vCPUs (AMD EPYC, Intel Xeon).", "r²SCAN relaxation in our DFT code, 128 runs (164 atoms): 145 to 1,518 s each on 16 vCPUs (AMD EPYC, Intel Xeon).", "HSE06 single point in our DFT code, 4 runs (164 atoms): 459 to 726 s each on 16 vCPUs (AMD EPYC)."]}